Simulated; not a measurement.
{"formula": "Tl2PtCl6", "space_group": "Fm-3m", "property": "dielectric response", "method": {"name": "r²SCAN perturbation theory for the field, and r²SCAN+rVV10 finite displacements for the vibrations, at 0 K", "program": "dft", "known_error": "In our tests against measurements, in r²SCAN, electronic permittivities under 5, in transition metals' compounds, were typically 10% off (4 crystals), and static ones under 20 were 4% off (85, mostly measured at room temperature)."}, "notes": ["The indices and the reflectance, at normal incidence, hold well below the gap and above the vibrations, and the polarisability is by Clausius and Mossotti's relation.", "Tensors have x along a and y in the plane of a and b, and a Born tensor is that of the atom at its site's listed position, with a row for each direction of the field.", "The listed frequencies are harmonic, at Γ and transverse, with each degenerate set given once. Stability away from Γ wasn't calculated.", "The values leave out spin–orbit coupling.", "The remaining notes are on the crystal's structure and ground state.", "In our tests on compounds of Rh, Ir, Pd, Pt or Au with oxygen or a halogen, the gap in r²SCAN+rVV10 was typically 30 to 50% narrower than HSE06's, which may itself be too wide."], "values": {"static_permittivity": 12.7, "electronic_permittivity": 4.28, "ionic_permittivity": 8.46, "refractive_index": 2.07, "principal_refractive_indices": [2.069, 2.069, 2.069], "birefringence": 0.0, "reflectance_below_the_gap": 0.121, "electronic_polarisability_Å3_per_formula_unit": 28.4, "static_permittivity_tensor": [[12.7, 0, 0], [0, 12.7, 0], [0, 0, 12.7]], "electronic_permittivity_tensor": [[4.28, 0, 0], [0, 4.28, 0], [0, 0, 4.28]], "born_charges_e": [{"site": "Tl", "mean": 1.92}, {"site": "Pt", "mean": 1.53}, {"site": "Cl", "mean": -0.89, "tensor": [[-1.34, 0, 0], [0, -0.67, 0], [0, 0, -0.67]]}], "infrared_active_frequencies_cm-1": [43, 181, 332], "permittivity_that_each_adds": [8.11, 0.13, 0.22], "other_optical_frequencies_cm-1": [34, 46, 150, 161, 318, 350], "highest_polar_longitudinal_frequency_cm-1": 341}, "structure": {"cell": {"a": 9.694}, "sites": [["Tl", "8c", 0.25, 0.25, 0.25], ["Pt", "4a", 0, 0, 0], ["Cl", "24e", 0.2399, 0, 0]], "relaxed_in": "r²SCAN+rVV10", "starting_structure": "a measured one from the Crystallography Open Database"}, "ground_state": {"method": "r²SCAN+rVV10", "program": "dft", "energy_above_hull_meV_per_atom": 0, "magnetic_order": "none"}, "notes_on_the_results": {"notes": ["Of the 8.46 that the ions add to the mean permittivity, 8.11 comes from the vibration at 43 cm⁻¹ (kinetic energy 50% Tl, 26% Pt and 24% Cl). The polar vibrations' mean frequency, weighted by what each adds and taken over inverse squares, is 44 cm⁻¹.", "The lowest optical vibration's kinetic energy is 100% Tl, and the highest one's 100% Cl.", "The structure's symmetry forbids piezoelectricity."]}, "run_times": {"this_property": ["r²SCAN+rVV10 finite-difference Γ-point phonons with their ground state (9 atoms, 4×4×4 k-mesh): 17 s on 16 vCPUs (AMD EPYC).", "r²SCAN DFPT permittivity and Born charges with their ground state (9 atoms, 4×4×4 k-mesh, further k-points of its own for the field's response): 31 s on 4 vCPUs (AMD EPYC).", "Together these used 6.6 vCPU-minutes."]}}